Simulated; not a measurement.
{"material": "amorphous Ba₀.₈Ti₀.₂O₁.₂ on 4H-SiC", "family": "amorphous insulators on GaN and silicon carbide", "design": {"channel": "4H-SiC", "host": "Ba", "guest": "Ti", "share": 0.2, "nitrogen": 0}, "what": "one periodic stack of amorphous Ba₀.₈Ti₀.₂O₁.₂ and 4H-SiC(0001), with two interfaces", "formula": "Ba32Ti8C120H24O60Si120", "method": "Quenched from the melt with the learned potential PET-MAD, and partly relaxed in r²SCAN with the channel's inner planes held. The barriers use this stack's line-up, HSE06 edges for the channel, and dielectric-dependent PBE0 edges for the vibrating glass. The channel is two mirrored halves, whose backs are capped with hydrogen and face each other across a gap.", "check_against_measurements": {"summary": "Barriers for holes were compared with 18 photoemission values from three groups, mostly of simple oxides on GaN. A change of insulator within one group's values was 0.63 eV off, against 1.03 eV for predicting no change, but among the metal oxides alone it was hardly better than predicting no change. Barriers for electrons failed the same check (1.6 eV off, no better than no change), and oxynitrides, the interface's own dipole and the other properties are unchecked.", "properties": {"barrier for holes": {"bar": "missed, with an error in a change of 0.63 eV, where 0.5 was allowed and predicting no change gives 1.03", "least_change_taken_as_resolved": "0.65 eV"}}, "failed": {"barrier for electrons": "an error in a change of 1.63 eV, against a bar of 0.50 and 1.60 for predicting no change"}}, "known_limit": "Against 12 measured cases on GaN and SiC, ten of this method's conduction edges were within about 0.8 eV, as often high as low. MgO's was about 3 eV too low, and that of an oxide of Al and Ti 1.5 eV too high. So a change in the barrier for electrons between insulators was no better than predicting none.", "caveats": ["By our own rule, a cell is partly crystallised if its cations' strongest Bragg peak is over half a perfect crystal's. Glassy ones have 0.15 to 0.4 of it, and some lie between.", "The hybrid's gaps of these glasses can miss those of real films by about 2 eV either way. Silica's is 9.9 eV against a measured 8.9 (Afanas'ev and Stesmans, 2000), and MgO's barriers on GaN are 2.3 eV for holes and 0.1 for electrons, against a measured 1.2 and 2.8 (Supardan and colleagues, 2019)."], "quench_ps": 13.8, "partly_crystallised": false, "strongest_bragg_peak_of_the_cations": 0.365, "barriers_ev": {"electrons": 0.695, "holes": 0.817}, "r2scan_gap_at_one_k_point_ev": 1.6, "largest_force_left_ev_angstrom": 0.303, "structure_from_learned_potential": {"lattice_angstrom": [[9.228, 5.328, 0.0], [-9.228, 5.328, 0.0], [0.0, 0.0, 50.448]], "sites_fractional": [["Si", 0.9983, 0.5007, 0.5464], ["Si", 0.1685, 0.834, 0.5453], ["Si", 0.9995, 0.0004, 0.5453], ["Si", 0.165, 0.33, 0.545], ["Si", 0.3314, 0.6675, 0.5445], ["Si", 0.3359, 0.1706, 0.5451], ["Si", 0.501, 0.5029, 0.5333], ["Si", 0.664, 0.8341, 0.5446], ["Si", 0.4984, 0.0014, 0.535], ["Si", 0.6711, 0.3466, 0.5444], ["Si", 0.8337, 0.6667, 0.5445], ["Si", 0.8312, 0.1641, 0.5451], ["C", 0.1658, 0.6666, 0.5319], ["C", 0.3318, 0.0029, 0.5307], ["C", 0.1681, 0.1664, 0.5317], ["C", 0.3316, 0.5006, 0.5307], ["C", 0.4986, 0.8336, 0.5306], ["C", 0.5008, 0.3346, 0.5304], ["C", 0.6687, 0.6707, 0.5304], ["C", 0.8314, 0.9989, 0.5316], ["C", 0.6663, 0.1722, 0.5319], ["C", 0.8359, 0.5032, 0.5309], ["C", 0.0008, 0.834, 0.5321], ["C", 0.9987, 0.3329, 0.5324], ["Si", 0.1654, 0.6662, 0.4943], ["Si", 0.3314, 1.0, 0.4928], ["Si", 0.1661, 0.1661, 0.4941], ["Si", 0.3311, 0.4995, 0.4927], ["Si", 0.4996, 0.8328, 0.4927], ["Si", 0.5, 0.3324, 0.4925], ["Si", 0.6689, 0.6688, 0.4926], ["Si", 0.8338, 0.0003, 0.4941], ["Si", 0.6681, 0.1688, 0.4931], ["Si", 0.8348, 0.501, 0.4938], ["Si", 0.0002, 0.833, 0.4943], ["Si", 0.9997, 0.333, 0.4945], ["C", 0.1667, 0.5, 0.4809], ["C", 0.3333, 0.8333, 0.4809], ["C", 0.1667, 1.0, 0.4809], ["C", 0.3333, 0.3333, 0.4809], ["C", 0.5, 0.6667, 0.4809], ["C", 0.5, 0.1667, 0.4809], ["C", 0.6667, 0.5, 0.4809], ["C", 0.8333, 0.8333, 0.4809], ["C", 0.6667, 1.0, 0.4809], ["C", 0.8333, 0.3333, 0.4809], ["C", 0.0, 0.6667, 0.4809], ["C", 0.0, 0.1667, 0.4809], ["Si", 0.1667, 0.5, 0.4434], ["Si", 0.3333, 0.8333, 0.4434], ["Si", 0.1667, 1.0, 0.4434], ["Si", 0.3333, 0.3333, 0.4434], ["Si", 0.5, 0.6667, 0.4434], ["Si", 0.5, 0.1667, 0.4434], ["Si", 0.6667, 0.5, 0.4434], ["Si", 0.8333, 0.8333, 0.4434], ["Si", 0.6667, 1.0, 0.4434], ["Si", 0.8333, 0.3333, 0.4434], ["Si", 0.0, 0.6667, 0.4434], ["Si", 0.0, 0.1667, 0.4434], ["C", 0.1667, 0.6667, 0.4309], ["C", 0.3333, 0.0, 0.4309], ["C", 0.1667, 0.1667, 0.4309], ["C", 0.3333, 0.5, 0.4309], ["C", 0.5, 0.8333, 0.4309], ["C", 0.5, 0.3333, 0.4309], ["C", 0.6667, 0.6667, 0.4309], ["C", 0.8333, 0.0, 0.4309], ["C", 0.6667, 0.1667, 0.4309], ["C", 0.8333, 0.5, 0.4309], ["C", 0.0, 0.8333, 0.4309], ["C", 0.0, 0.3333, 0.4309], ["Si", 0.1667, 0.6667, 0.3935], ["Si", 0.3333, 0.0, 0.3935], ["Si", 0.1667, 0.1667, 0.3935], ["Si", 0.3333, 0.5, 0.3935], ["Si", 0.5, 0.8333, 0.3935], ["Si", 0.5, 0.3333, 0.3935], ["Si", 0.6667, 0.6667, 0.3935], ["Si", 0.8333, 0.0, 0.3935], ["Si", 0.6667, 0.1667, 0.3935], ["Si", 0.8333, 0.5, 0.3935], ["Si", 0.0, 0.8333, 0.3935], ["Si", 0.0, 0.3333, 0.3935], ["C", 1.0, 0.5, 0.3811], ["C", 0.1667, 0.8333, 0.3811], ["C", 0.0, 0.0, 0.3811], ["C", 0.1667, 0.3333, 0.3811], ["C", 0.3333, 0.6667, 0.3811], ["C", 0.3333, 0.1667, 0.3811], ["C", 0.5, 0.5, 0.3811], ["C", 0.6667, 0.8333, 0.3811], ["C", 0.5, 1.0, 0.3811], ["C", 0.6667, 0.3333, 0.3811], ["C", 0.8333, 0.6667, 0.3811], ["C", 0.8333, 0.1667, 0.3811], ["Si", 1.0, 0.5, 0.3436], ["Si", 0.1667, 0.8333, 0.3436], ["Si", 0.0, 0.0, 0.3436], ["Si", 0.1667, 0.3333, 0.3436], ["Si", 0.3333, 0.6667, 0.3436], ["Si", 0.3333, 0.1667, 0.3436], ["Si", 0.5, 0.5, 0.3436], ["Si", 0.6667, 0.8333, 0.3436], ["Si", 0.5, 1.0, 0.3436], ["Si", 0.6667, 0.3333, 0.3436], ["Si", 0.8333, 0.6667, 0.3436], ["Si", 0.8333, 0.1667, 0.3436], ["C", 0.1667, 0.6667, 0.3311], ["C", 0.3333, 0.0, 0.3311], ["C", 0.1667, 0.1667, 0.3311], ["C", 0.3333, 0.5, 0.3311], ["C", 0.5, 0.8333, 0.3311], ["C", 0.5, 0.3333, 0.3311], ["C", 0.6667, 0.6667, 0.3311], ["C", 0.8333, 0.0, 0.3311], ["C", 0.6667, 0.1667, 0.3311], ["C", 0.8333, 0.5, 0.3311], ["C", 0.0, 0.8333, 0.3311], ["C", 0.0, 0.3333, 0.3311], ["H", 0.1667, 0.6667, 0.3099], ["H", 0.3333, 0.0, 0.3099], ["H", 0.1667, 0.1667, 0.3099], ["H", 0.3333, 0.5, 0.3099], ["H", 0.5, 0.8333, 0.3099], ["H", 0.5, 0.3333, 0.3099], ["H", 0.6667, 0.6667, 0.3099], ["H", 0.8333, 0.0, 0.3099], ["H", 0.6667, 0.1667, 0.3099], ["H", 0.8333, 0.5, 0.3099], ["H", 0.0, 0.8333, 0.3099], ["H", 0.0, 0.3333, 0.3099], ["Si", 0.9986, 0.5045, 0.9986], ["Si", 0.1695, 0.8392, 0.9976], ["Si", 0.0002, 0.0022, 0.0114], ["Si", 0.1647, 0.3357, 0.9975], ["Si", 0.3388, 0.6724, 0.9963], ["Si", 0.3362, 0.1685, 0.9981], ["Si", 0.5017, 0.5029, 0.0002], ["Si", 0.67, 0.8358, 0.001], ["Si", 0.5052, 0.0008, 0.9986], ["Si", 0.6675, 0.337, 0.0007], ["Si", 0.8327, 0.6696, 0.0021], ["Si", 0.8372, 0.1698, 0.9993], ["C", 0.1687, 0.6703, 0.0102], ["C", 0.3369, 0.0027, 0.0111], ["C", 0.169, 0.1702, 0.0122], ["C", 0.3332, 0.5019, 0.0107], ["C", 0.5029, 0.835, 0.012], ["C", 0.4996, 0.335, 0.0121], ["C", 0.6668, 0.6689, 0.0135], ["C", 0.8327, 0.002, 0.014], ["C", 0.6688, 0.1697, 0.0118], ["C", 0.8342, 0.5033, 0.0129], ["C", 0.0017, 0.8345, 0.0134], ["C", 0.0018, 0.339, 0.0116], ["Si", 0.1679, 0.6673, 0.0486], ["Si", 0.3346, 0.0003, 0.049], ["Si", 0.1689, 0.1692, 0.0506], ["Si", 0.3328, 0.501, 0.0489], ["Si", 0.4995, 0.833, 0.0495], ["Si", 0.4998, 0.3332, 0.0497], ["Si", 0.6656, 0.6664, 0.0505], ["Si", 0.8316, 0.0003, 0.0514], ["Si", 0.6668, 0.1673, 0.0495], ["Si", 0.8335, 0.4998, 0.0501], ["Si", 0.0007, 0.8321, 0.0511], ["Si", 0.0007, 0.3355, 0.0492], ["C", 0.1667, 0.5, 0.0623], ["C", 0.3333, 0.8333, 0.0623], ["C", 0.1667, 1.0, 0.0623], ["C", 0.3333, 0.3333, 0.0623], ["C", 0.5, 0.6667, 0.0623], ["C", 0.5, 0.1667, 0.0623], ["C", 0.6667, 0.5, 0.0623], ["C", 0.8333, 0.8333, 0.0623], ["C", 0.6667, 1.0, 0.0623], ["C", 0.8333, 0.3333, 0.0623], ["C", 0.0, 0.6667, 0.0623], ["C", 0.0, 0.1667, 0.0623], ["Si", 0.1667, 0.5, 0.0998], ["Si", 0.3333, 0.8333, 0.0998], ["Si", 0.1667, 1.0, 0.0998], ["Si", 0.3333, 0.3333, 0.0998], ["Si", 0.5, 0.6667, 0.0998], ["Si", 0.5, 0.1667, 0.0998], ["Si", 0.6667, 0.5, 0.0998], ["Si", 0.8333, 0.8333, 0.0998], ["Si", 0.6667, 1.0, 0.0998], ["Si", 0.8333, 0.3333, 0.0998], ["Si", 0.0, 0.6667, 0.0998], ["Si", 0.0, 0.1667, 0.0998], ["C", 0.1667, 0.6667, 0.1123], ["C", 0.3333, 0.0, 0.1123], ["C", 0.1667, 0.1667, 0.1123], ["C", 0.3333, 0.5, 0.1123], ["C", 0.5, 0.8333, 0.1123], ["C", 0.5, 0.3333, 0.1123], ["C", 0.6667, 0.6667, 0.1123], ["C", 0.8333, 0.0, 0.1123], ["C", 0.6667, 0.1667, 0.1123], ["C", 0.8333, 0.5, 0.1123], ["C", 0.0, 0.8333, 0.1123], ["C", 0.0, 0.3333, 0.1123], ["Si", 0.1667, 0.6667, 0.1497], ["Si", 0.3333, 0.0, 0.1497], ["Si", 0.1667, 0.1667, 0.1497], ["Si", 0.3333, 0.5, 0.1497], ["Si", 0.5, 0.8333, 0.1497], ["Si", 0.5, 0.3333, 0.1497], ["Si", 0.6667, 0.6667, 0.1497], ["Si", 0.8333, 0.0, 0.1497], ["Si", 0.6667, 0.1667, 0.1497], ["Si", 0.8333, 0.5, 0.1497], ["Si", 0.0, 0.8333, 0.1497], ["Si", 0.0, 0.3333, 0.1497], ["C", 1.0, 0.5, 0.1621], ["C", 0.1667, 0.8333, 0.1621], ["C", 0.0, 0.0, 0.1621], ["C", 0.1667, 0.3333, 0.1621], ["C", 0.3333, 0.6667, 0.1621], ["C", 0.3333, 0.1667, 0.1621], ["C", 0.5, 0.5, 0.1621], ["C", 0.6667, 0.8333, 0.1621], ["C", 0.5, 1.0, 0.1621], ["C", 0.6667, 0.3333, 0.1621], ["C", 0.8333, 0.6667, 0.1621], ["C", 0.8333, 0.1667, 0.1621], ["Si", 1.0, 0.5, 0.1996], ["Si", 0.1667, 0.8333, 0.1996], ["Si", 0.0, 0.0, 0.1996], ["Si", 0.1667, 0.3333, 0.1996], ["Si", 0.3333, 0.6667, 0.1996], ["Si", 0.3333, 0.1667, 0.1996], ["Si", 0.5, 0.5, 0.1996], ["Si", 0.6667, 0.8333, 0.1996], ["Si", 0.5, 1.0, 0.1996], ["Si", 0.6667, 0.3333, 0.1996], ["Si", 0.8333, 0.6667, 0.1996], ["Si", 0.8333, 0.1667, 0.1996], ["C", 0.1667, 0.6667, 0.2121], ["C", 0.3333, 0.0, 0.2121], ["C", 0.1667, 0.1667, 0.2121], ["C", 0.3333, 0.5, 0.2121], ["C", 0.5, 0.8333, 0.2121], ["C", 0.5, 0.3333, 0.2121], ["C", 0.6667, 0.6667, 0.2121], ["C", 0.8333, 0.0, 0.2121], ["C", 0.6667, 0.1667, 0.2121], ["C", 0.8333, 0.5, 0.2121], ["C", 0.0, 0.8333, 0.2121], ["C", 0.0, 0.3333, 0.2121], ["H", 0.1667, 0.6667, 0.2334], ["H", 0.3333, 0.0, 0.2334], ["H", 0.1667, 0.1667, 0.2334], ["H", 0.3333, 0.5, 0.2334], ["H", 0.5, 0.8333, 0.2334], ["H", 0.5, 0.3333, 0.2334], ["H", 0.6667, 0.6667, 0.2334], ["H", 0.8333, 0.0, 0.2334], ["H", 0.6667, 0.1667, 0.2334], ["H", 0.8333, 0.5, 0.2334], ["H", 0.0, 0.8333, 0.2334], ["H", 0.0, 0.3333, 0.2334], ["Ba", 0.5287, 0.9762, 0.7405], ["O", 0.7867, 0.1001, 0.7192], ["O", 0.67, 0.3645, 0.5762], ["O", 0.1961, 0.8539, 0.5767], ["Ti", 0.6618, 0.6733, 0.9482], ["O", 0.429, 0.6565, 0.7661], ["Ti", 0.2986, 0.9322, 0.6703], ["Ba", 0.5398, 0.6026, 0.6676], ["O", 0.6711, 0.3534, 0.9677], ["O", 0.8076, 0.1514, 0.5767], ["O", 0.0013, 0.6867, 0.8236], ["O", 0.7039, 0.0184, 0.9205], ["Ba", 0.6772, 0.4546, 0.8737], ["O", 0.4386, 0.3056, 0.893], ["Ba", 0.0603, 0.8314, 0.7347], ["O", 0.3826, 0.9694, 0.6373], ["Ba", 0.7106, 0.1738, 0.6698], ["O", 0.8485, 0.0708, 0.6454], ["O", 0.5545, 0.2294, 0.7554], ["O", 0.1331, 0.0906, 0.7282], ["Ba", 0.4435, 0.9008, 0.8575], ["O", 0.1502, 0.8497, 0.9665], ["O", 0.2008, 0.7376, 0.6775], ["Ba", 0.049, 0.0257, 0.9518], ["O", 0.1567, 0.7768, 0.8751], ["O", 0.7566, 0.6206, 0.924], ["Ba", 0.3373, 0.1264, 0.7856], ["O", 0.9001, 0.415, 0.6883], ["O", 0.6413, 0.8137, 0.5758], ["Ba", 0.8058, 0.8523, 0.6108], ["O", 0.3168, 0.6778, 0.8309], ["Ba", 0.1737, 0.7021, 0.9266], ["O", 0.8763, 0.5882, 0.76], ["Ba", 0.2112, 0.6891, 0.6133], ["O", 0.973, 0.5067, 0.9656], ["O", 0.3971, 0.4974, 0.714], ["Ba", 0.383, 0.504, 0.8135], ["O", 0.9632, 0.6774, 0.6206], ["Ba", 0.9901, 0.2939, 0.6115], ["O", 0.2994, 0.3494, 0.768], ["Ba", 0.9135, 0.635, 0.6687], ["O", 0.2772, 0.904, 0.7627], ["Ti", 0.8477, 0.1873, 0.8303], ["Ti", 0.8034, 0.5226, 0.606], ["Ba", 0.0829, 0.5109, 0.8585], ["O", 0.8717, 0.8828, 0.7672], ["O", 0.8443, 0.1487, 0.9687], ["Ba", 0.1756, 0.6748, 0.7867], ["O", 0.3552, 0.6861, 0.9644], ["O", 0.3424, 0.6609, 0.5758], ["Ba", 0.3806, 0.232, 0.7171], ["O", 0.8292, 0.6745, 0.9696], ["O", 0.2759, 0.9913, 0.8334], ["Ba", 0.8414, 0.3609, 0.7361], ["O", 0.1571, 0.3177, 0.9659], ["O", 0.1799, 0.3355, 0.5766], ["O", 0.1567, 0.9773, 0.6678], ["O", 0.6214, 0.5368, 0.8265], ["Ba", 0.1628, 0.4896, 0.6856], ["Ba", 0.5795, 0.1271, 0.5996], ["Ba", 0.9408, 0.2694, 0.9263], ["O", 0.7976, 0.3126, 0.846], ["Ti", 0.8112, 0.4992, 0.9473], ["O", 0.7355, 0.9978, 0.843], ["O", 0.1633, 0.4834, 0.903], ["O", 0.1379, 0.4762, 0.7421], ["O", 0.3292, 0.1728, 0.9663], ["Ba", 0.4336, 0.4955, 0.5965], ["O", 0.5241, 0.5192, 0.9674], ["Ba", 0.6892, 0.6646, 0.7439], ["Ba", 0.1929, 0.1748, 0.8671], ["O", 0.0395, 0.0951, 0.9075], ["O", 0.438, 0.0396, 0.6953], ["Ba", 0.1824, 0.0188, 0.6112], ["O", 0.0436, 0.2633, 0.8369], ["Ti", 0.5521, 0.8877, 0.938], ["O", 0.6713, 0.5564, 0.6264], ["O", 0.7725, 0.7317, 0.6964], ["Ba", 0.8077, 0.8097, 0.8139], ["Ba", 0.333, 0.4334, 0.926], ["O", 0.9869, 0.9098, 0.8538], ["O", 0.4251, 0.8912, 0.9154], ["Ba", 0.931, 0.0082, 0.6894], ["Ba", 0.7525, 0.4234, 0.7998], ["O", 0.6894, 0.8381, 0.9684], ["O", 0.8257, 0.21, 0.7954], ["Ti", 0.1053, 0.838, 0.8461], ["O", 0.9985, 0.0019, 0.5772], ["O", 0.8117, 0.6556, 0.5761], ["O", 0.7843, 0.3637, 0.625], ["Ba", 0.8001, 0.9051, 0.8871], ["Ba", 0.9816, 0.1463, 0.7598], ["O", 0.5186, 0.9954, 0.9665], ["O", 0.9893, 0.5024, 0.5784], ["O", 0.5687, 0.7205, 0.9235], ["O", 0.3614, 0.1808, 0.5767], ["Ti", 0.3148, 0.4951, 0.7468], ["Ba", 0.495, 0.1659, 0.9298], ["O", 0.3101, 0.5146, 0.6395], ["O", 0.7964, 0.4029, 0.9184]]}, "structure_after_r2scan": {"lattice_angstrom": [[9.228, 5.328, 0.0], [-9.228, 5.328, 0.0], [0.0, 0.0, 50.448]], "sites_fractional": [["Si", 0.9981, 0.4995, 0.5461], ["Si", 0.1677, 0.8333, 0.5452], ["Si", 0.9984, 0.9986, 0.5454], ["Si", 0.1659, 0.329, 0.5445], ["Si", 0.3316, 0.6661, 0.5442], ["Si", 0.3359, 0.1697, 0.5447], ["Si", 0.5014, 0.5021, 0.5341], ["Si", 0.6653, 0.8337, 0.5448], ["Si", 0.4982, 0.9996, 0.535], ["Si", 0.6711, 0.3442, 0.5439], ["Si", 0.8343, 0.6649, 0.5445], ["Si", 0.8324, 0.1633, 0.5446], ["C", 0.1658, 0.6659, 0.5319], ["C", 0.3321, 0.0017, 0.5306], ["C", 0.1672, 0.1645, 0.5315], ["C", 0.3321, 0.4995, 0.5304], ["C", 0.4991, 0.8325, 0.5306], ["C", 0.5011, 0.3342, 0.5302], ["C", 0.669, 0.6696, 0.5305], ["C", 0.8319, 0.9982, 0.5314], ["C", 0.6663, 0.1702, 0.5315], ["C", 0.8361, 0.5019, 0.5306], ["C", 0.0004, 0.833, 0.532], ["C", 0.9996, 0.3326, 0.5322], ["Si", 0.1654, 0.666, 0.4944], ["Si", 0.3314, 0.9997, 0.4929], ["Si", 0.166, 0.1656, 0.4942], ["Si", 0.3314, 0.4993, 0.4927], ["Si", 0.4998, 0.8327, 0.4928], ["Si", 0.4999, 0.3326, 0.4925], ["Si", 0.6688, 0.6685, 0.4928], ["Si", 0.8338, 0.9999, 0.4942], ["Si", 0.6679, 0.1683, 0.4931], ["Si", 0.8348, 0.5009, 0.4938], ["Si", 0.0001, 0.8327, 0.4945], ["Si", 0.9999, 0.3328, 0.4945], ["C", 0.1667, 0.5, 0.4809], ["C", 0.3333, 0.8333, 0.4809], ["C", 0.1667, 1.0, 0.4809], ["C", 0.3333, 0.3333, 0.4809], ["C", 0.5, 0.6667, 0.4809], ["C", 0.5, 0.1667, 0.4809], ["C", 0.6667, 0.5, 0.4809], ["C", 0.8333, 0.8333, 0.4809], ["C", 0.6667, 1.0, 0.4809], ["C", 0.8333, 0.3333, 0.4809], ["C", 0.0, 0.6667, 0.4809], ["C", 0.0, 0.1667, 0.4809], ["Si", 0.1667, 0.5, 0.4434], ["Si", 0.3333, 0.8333, 0.4434], ["Si", 0.1667, 1.0, 0.4434], ["Si", 0.3333, 0.3333, 0.4434], ["Si", 0.5, 0.6667, 0.4434], ["Si", 0.5, 0.1667, 0.4434], ["Si", 0.6667, 0.5, 0.4434], ["Si", 0.8333, 0.8333, 0.4434], ["Si", 0.6667, 1.0, 0.4434], ["Si", 0.8333, 0.3333, 0.4434], ["Si", 0.0, 0.6667, 0.4434], ["Si", 0.0, 0.1667, 0.4434], ["C", 0.1667, 0.6667, 0.4309], ["C", 0.3333, 0.0, 0.4309], ["C", 0.1667, 0.1667, 0.4309], ["C", 0.3333, 0.5, 0.4309], ["C", 0.5, 0.8333, 0.4309], ["C", 0.5, 0.3333, 0.4309], ["C", 0.6667, 0.6667, 0.4309], ["C", 0.8333, 0.0, 0.4309], ["C", 0.6667, 0.1667, 0.4309], ["C", 0.8333, 0.5, 0.4309], ["C", 0.0, 0.8333, 0.4309], ["C", 0.0, 0.3333, 0.4309], ["Si", 0.1667, 0.6667, 0.3935], ["Si", 0.3333, 0.0, 0.3935], ["Si", 0.1667, 0.1667, 0.3935], ["Si", 0.3333, 0.5, 0.3935], ["Si", 0.5, 0.8333, 0.3935], ["Si", 0.5, 0.3333, 0.3935], ["Si", 0.6667, 0.6667, 0.3935], ["Si", 0.8333, 0.0, 0.3935], ["Si", 0.6667, 0.1667, 0.3935], ["Si", 0.8333, 0.5, 0.3935], ["Si", 0.0, 0.8333, 0.3935], ["Si", 0.0, 0.3333, 0.3935], ["C", 1.0, 0.5, 0.3811], ["C", 0.1667, 0.8333, 0.3811], ["C", 0.0, 0.0, 0.3811], ["C", 0.1667, 0.3333, 0.3811], ["C", 0.3333, 0.6667, 0.3811], ["C", 0.3333, 0.1667, 0.3811], ["C", 0.5, 0.5, 0.3811], ["C", 0.6667, 0.8333, 0.3811], ["C", 0.5, 1.0, 0.3811], ["C", 0.6667, 0.3333, 0.3811], ["C", 0.8333, 0.6667, 0.3811], ["C", 0.8333, 0.1667, 0.3811], ["Si", 1.0, 0.5, 0.3436], ["Si", 0.1667, 0.8333, 0.3436], ["Si", 0.0, 0.0, 0.3436], ["Si", 0.1667, 0.3333, 0.3436], ["Si", 0.3333, 0.6667, 0.3436], ["Si", 0.3333, 0.1667, 0.3436], ["Si", 0.5, 0.5, 0.3436], ["Si", 0.6667, 0.8333, 0.3436], ["Si", 0.5, 1.0, 0.3436], ["Si", 0.6667, 0.3333, 0.3436], ["Si", 0.8333, 0.6667, 0.3436], ["Si", 0.8333, 0.1667, 0.3436], ["C", 0.1667, 0.6667, 0.3311], ["C", 0.3333, 0.0, 0.3311], ["C", 0.1667, 0.1667, 0.3311], ["C", 0.3333, 0.5, 0.3311], ["C", 0.5, 0.8333, 0.3311], ["C", 0.5, 0.3333, 0.3311], ["C", 0.6667, 0.6667, 0.3311], ["C", 0.8333, 0.0, 0.3311], ["C", 0.6667, 0.1667, 0.3311], ["C", 0.8333, 0.5, 0.3311], ["C", 0.0, 0.8333, 0.3311], ["C", 0.0, 0.3333, 0.3311], ["H", 0.1667, 0.6667, 0.3099], ["H", 0.3333, 0.0, 0.3099], ["H", 0.1667, 0.1667, 0.3099], ["H", 0.3333, 0.5, 0.3099], ["H", 0.5, 0.8333, 0.3099], ["H", 0.5, 0.3333, 0.3099], ["H", 0.6667, 0.6667, 0.3099], ["H", 0.8333, 0.0, 0.3099], ["H", 0.6667, 0.1667, 0.3099], ["H", 0.8333, 0.5, 0.3099], ["H", 0.0, 0.8333, 0.3099], ["H", 0.0, 0.3333, 0.3099], ["Si", 0.9959, 0.5005, 0.9987], ["Si", 0.1686, 0.8358, 0.9976], ["Si", 0.9989, 0.0001, 0.0103], ["Si", 0.1623, 0.3317, 0.9974], ["Si", 0.3367, 0.6692, 0.9966], ["Si", 0.3346, 0.1657, 0.9982], ["Si", 0.4987, 0.499, 0.0006], ["Si", 0.6677, 0.8326, 0.001], ["Si", 0.5034, 0.9978, 0.9987], ["Si", 0.6646, 0.3329, 0.0009], ["Si", 0.831, 0.6666, 0.0017], ["Si", 0.835, 0.1672, 0.9991], ["C", 0.1667, 0.6671, 0.0102], ["C", 0.3356, 0.9998, 0.0112], ["C", 0.1679, 0.1678, 0.0124], ["C", 0.331, 0.499, 0.0108], ["C", 0.5012, 0.8323, 0.0122], ["C", 0.4979, 0.3323, 0.0123], ["C", 0.6652, 0.6659, 0.0134], ["C", 0.8316, 0.9995, 0.0138], ["C", 0.6671, 0.1669, 0.0119], ["C", 0.832, 0.5003, 0.0129], ["C", 0.0004, 0.8324, 0.013], ["C", 1.0, 0.3358, 0.0115], ["Si", 0.1675, 0.6667, 0.0486], ["Si", 0.3344, 0.9998, 0.0489], ["Si", 0.1685, 0.1685, 0.0504], ["Si", 0.3322, 0.5002, 0.0488], ["Si", 0.4993, 0.8324, 0.0494], ["Si", 0.4994, 0.3325, 0.0497], ["Si", 0.6655, 0.6659, 0.0503], ["Si", 0.8316, 0.9999, 0.0512], ["Si", 0.6666, 0.1669, 0.0494], ["Si", 0.833, 0.4994, 0.05], ["Si", 0.0005, 0.8319, 0.0509], ["Si", 0.0003, 0.3349, 0.0491], ["C", 0.1667, 0.5, 0.0623], ["C", 0.3333, 0.8333, 0.0623], ["C", 0.1667, 1.0, 0.0623], ["C", 0.3333, 0.3333, 0.0623], ["C", 0.5, 0.6667, 0.0623], ["C", 0.5, 0.1667, 0.0623], ["C", 0.6667, 0.5, 0.0623], ["C", 0.8333, 0.8333, 0.0623], ["C", 0.6667, 1.0, 0.0623], ["C", 0.8333, 0.3333, 0.0623], ["C", 0.0, 0.6667, 0.0623], ["C", 0.0, 0.1667, 0.0623], ["Si", 0.1667, 0.5, 0.0998], ["Si", 0.3333, 0.8333, 0.0998], ["Si", 0.1667, 1.0, 0.0998], ["Si", 0.3333, 0.3333, 0.0998], ["Si", 0.5, 0.6667, 0.0998], ["Si", 0.5, 0.1667, 0.0998], ["Si", 0.6667, 0.5, 0.0998], ["Si", 0.8333, 0.8333, 0.0998], ["Si", 0.6667, 1.0, 0.0998], ["Si", 0.8333, 0.3333, 0.0998], ["Si", 0.0, 0.6667, 0.0998], ["Si", 0.0, 0.1667, 0.0998], ["C", 0.1667, 0.6667, 0.1123], ["C", 0.3333, 0.0, 0.1123], ["C", 0.1667, 0.1667, 0.1123], ["C", 0.3333, 0.5, 0.1123], ["C", 0.5, 0.8333, 0.1123], ["C", 0.5, 0.3333, 0.1123], ["C", 0.6667, 0.6667, 0.1123], ["C", 0.8333, 0.0, 0.1123], ["C", 0.6667, 0.1667, 0.1123], ["C", 0.8333, 0.5, 0.1123], ["C", 0.0, 0.8333, 0.1123], ["C", 0.0, 0.3333, 0.1123], ["Si", 0.1667, 0.6667, 0.1497], ["Si", 0.3333, 0.0, 0.1497], ["Si", 0.1667, 0.1667, 0.1497], ["Si", 0.3333, 0.5, 0.1497], ["Si", 0.5, 0.8333, 0.1497], ["Si", 0.5, 0.3333, 0.1497], ["Si", 0.6667, 0.6667, 0.1497], ["Si", 0.8333, 0.0, 0.1497], ["Si", 0.6667, 0.1667, 0.1497], ["Si", 0.8333, 0.5, 0.1497], ["Si", 0.0, 0.8333, 0.1497], ["Si", 0.0, 0.3333, 0.1497], ["C", 1.0, 0.5, 0.1621], ["C", 0.1667, 0.8333, 0.1621], ["C", 0.0, 0.0, 0.1621], ["C", 0.1667, 0.3333, 0.1621], ["C", 0.3333, 0.6667, 0.1621], ["C", 0.3333, 0.1667, 0.1621], ["C", 0.5, 0.5, 0.1621], ["C", 0.6667, 0.8333, 0.1621], ["C", 0.5, 1.0, 0.1621], ["C", 0.6667, 0.3333, 0.1621], ["C", 0.8333, 0.6667, 0.1621], ["C", 0.8333, 0.1667, 0.1621], ["Si", 1.0, 0.5, 0.1996], ["Si", 0.1667, 0.8333, 0.1996], ["Si", 0.0, 0.0, 0.1996], ["Si", 0.1667, 0.3333, 0.1996], ["Si", 0.3333, 0.6667, 0.1996], ["Si", 0.3333, 0.1667, 0.1996], ["Si", 0.5, 0.5, 0.1996], ["Si", 0.6667, 0.8333, 0.1996], ["Si", 0.5, 1.0, 0.1996], ["Si", 0.6667, 0.3333, 0.1996], ["Si", 0.8333, 0.6667, 0.1996], ["Si", 0.8333, 0.1667, 0.1996], ["C", 0.1667, 0.6667, 0.2121], ["C", 0.3333, 0.0, 0.2121], ["C", 0.1667, 0.1667, 0.2121], ["C", 0.3333, 0.5, 0.2121], ["C", 0.5, 0.8333, 0.2121], ["C", 0.5, 0.3333, 0.2121], ["C", 0.6667, 0.6667, 0.2121], ["C", 0.8333, 0.0, 0.2121], ["C", 0.6667, 0.1667, 0.2121], ["C", 0.8333, 0.5, 0.2121], ["C", 0.0, 0.8333, 0.2121], ["C", 0.0, 0.3333, 0.2121], ["H", 0.1667, 0.6667, 0.2334], ["H", 0.3333, 0.0, 0.2334], ["H", 0.1667, 0.1667, 0.2334], ["H", 0.3333, 0.5, 0.2334], ["H", 0.5, 0.8333, 0.2334], ["H", 0.5, 0.3333, 0.2334], ["H", 0.6667, 0.6667, 0.2334], ["H", 0.8333, 0.0, 0.2334], ["H", 0.6667, 0.1667, 0.2334], ["H", 0.8333, 0.5, 0.2334], ["H", 0.0, 0.8333, 0.2334], ["H", 0.0, 0.3333, 0.2334], ["Ba", 0.5274, 0.9565, 0.7279], ["O", 0.7942, 0.0767, 0.7179], ["O", 0.671, 0.3585, 0.5757], ["O", 0.1917, 0.8524, 0.5766], ["Ti", 0.6538, 0.6624, 0.9489], ["O", 0.4395, 0.5746, 0.7726], ["Ti", 0.3237, 0.9388, 0.666], ["Ba", 0.542, 0.4583, 0.6674], ["O", 0.6625, 0.343, 0.9679], ["O", 0.811, 0.1523, 0.5761], ["O", 0.0463, 0.6611, 0.8175], ["O", 0.6884, 0.9957, 0.9203], ["Ba", 0.67, 0.4305, 0.8748], ["O", 0.4158, 0.2714, 0.8912], ["Ba", 0.0518, 0.8236, 0.7642], ["O", 0.3732, 0.9595, 0.6311], ["Ba", 0.7552, 0.185, 0.6685], ["O", 0.8706, 0.0625, 0.6442], ["O", 0.5749, 0.1944, 0.746], ["O", 0.074, 0.0125, 0.7318], ["Ba", 0.4272, 0.8713, 0.8624], ["O", 0.1505, 0.8437, 0.9662], ["O", 0.2596, 0.7518, 0.6762], ["Ba", 0.0504, 0.014, 0.9517], ["O", 0.1324, 0.737, 0.873], ["O", 0.7352, 0.5939, 0.9243], ["Ba", 0.4644, 0.1137, 0.7902], ["O", 0.9552, 0.422, 0.6869], ["O", 0.6451, 0.8148, 0.5761], ["Ba", 0.8027, 0.8315, 0.612], ["O", 0.3732, 0.6498, 0.8331], ["Ba", 0.1598, 0.6775, 0.9273], ["O", 0.8621, 0.5649, 0.7569], ["Ba", 0.2051, 0.6859, 0.6112], ["O", 0.9679, 0.4995, 0.9659], ["O", 0.3872, 0.4307, 0.7188], ["Ba", 0.3706, 0.4188, 0.8178], ["O", 0.9584, 0.6658, 0.6224], ["Ba", 0.9959, 0.2808, 0.6108], ["O", 0.3086, 0.2675, 0.7705], ["Ba", 0.9628, 0.6515, 0.672], ["O", 0.3308, 0.8921, 0.7653], ["Ti", 0.8264, 0.1667, 0.8343], ["Ti", 0.8082, 0.5106, 0.6054], ["Ba", 0.1032, 0.4879, 0.8576], ["O", 0.8247, 0.8434, 0.7749], ["O", 0.838, 0.1443, 0.9684], ["Ba", 0.255, 0.6606, 0.7883], ["O", 0.3534, 0.6831, 0.9646], ["O", 0.3428, 0.6586, 0.5755], ["Ba", 0.3352, 0.1553, 0.7219], ["O", 0.8262, 0.669, 0.9691], ["O", 0.2623, 0.9609, 0.8345], ["Ba", 0.8591, 0.3531, 0.7345], ["O", 0.1527, 0.311, 0.9658], ["O", 0.1832, 0.3344, 0.5761], ["O", 0.1698, 0.9656, 0.6678], ["O", 0.6209, 0.4965, 0.8276], ["Ba", 0.2191, 0.4973, 0.6857], ["Ba", 0.5838, 0.1211, 0.5986], ["Ba", 0.931, 0.2472, 0.9251], ["O", 0.8106, 0.313, 0.8501], ["Ti", 0.803, 0.4863, 0.9475], ["O", 0.7088, 0.9843, 0.8493], ["O", 0.1604, 0.4645, 0.9037], ["O", 0.1428, 0.4161, 0.7528], ["O", 0.3271, 0.1686, 0.9663], ["Ba", 0.4362, 0.4912, 0.5964], ["O", 0.5154, 0.5101, 0.9678], ["Ba", 0.6817, 0.6347, 0.7411], ["Ba", 0.169, 0.1229, 0.8656], ["O", 0.0206, 0.0559, 0.9067], ["O", 0.475, 0.0743, 0.6862], ["Ba", 0.1834, 0.029, 0.6106], ["O", 0.0219, 0.2259, 0.8369], ["Ti", 0.5377, 0.8699, 0.9389], ["O", 0.6641, 0.5293, 0.6231], ["O", 0.7472, 0.6729, 0.691], ["Ba", 0.7043, 0.7758, 0.8171], ["Ba", 0.3309, 0.4124, 0.9259], ["O", 0.9462, 0.8465, 0.8486], ["O", 0.4086, 0.8744, 0.9164], ["Ba", 0.92, 0.9626, 0.6898], ["Ba", 0.7996, 0.4485, 0.8027], ["O", 0.6827, 0.8301, 0.9683], ["O", 0.7665, 0.1697, 0.8008], ["Ti", 0.0885, 0.8006, 0.8429], ["O", 0.9947, 0.9986, 0.5773], ["O", 0.8164, 0.6521, 0.5761], ["O", 0.7895, 0.3506, 0.6245], ["Ba", 0.7831, 0.8694, 0.8881], ["Ba", 0.9443, 0.1043, 0.7624], ["O", 0.5149, 0.9895, 0.9666], ["O", 0.9879, 0.5002, 0.5782], ["O", 0.5559, 0.7028, 0.924], ["O", 0.3631, 0.181, 0.5762], ["Ti", 0.3148, 0.4188, 0.7526], ["Ba", 0.4883, 0.1504, 0.9303], ["O", 0.332, 0.4626, 0.6428], ["O", 0.7928, 0.3873, 0.9193]]}, "definitions": "The barrier for holes is the channel's valence edge less the insulator's, and that for electrons is the insulator's conduction edge less the channel's. By our own rule, the glass's valence edge passes over one filled level for every 20 anions, which in oxides usually puts it 0.2 to 0.7 eV under the highest, and with nitrogen can put it further. Its conduction edge passes over up to as many empty levels that are spread over fewer than ten atoms.", "run_times": ["r²SCAN and HSE06 on the channel's crystal (8 atoms): 8 s on 16 vCPUs (Intel Xeon).", "melt, quench and vibrations of the glass with PET-MAD, 6 runs (88 atoms): 567 to 1,671 s each on 4 vCPUs (AMD EPYC, Intel Xeon).", "r²SCAN relaxation of the glass in the DFT code, 6 runs (88 atoms): 471 to 1,022 s each on 16 vCPUs (Intel Xeon).", "levels of the glass in the DFT code, once with HSE06 and twice with dielectric-dependent PBE0, 6 runs (88 atoms): 453 to 738 s each on 16 vCPUs (Intel Xeon).", "melt and quench of the insulator on the channel with PET-MAD, 10 runs (268 atoms): 970 to 1,612 s each on 16 vCPUs (AMD EPYC).", "r²SCAN relaxation of the stack in the DFT code, 10 runs (364 atoms): 248 to 932 s each on 16 vCPUs (AMD EPYC, Intel Xeon)."]}